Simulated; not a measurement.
{"formula": "PbPdF4", "space_group": "I4/mcm", "property": "Bader charges", "method": {"name": "r²SCAN, with Bader's analysis of the density", "program": "our DFT code", "known_error": "In our tests on over 100 crystals, our DFT code's and VASP's mean charges of an element differed by 0.01 e in the median, and by about 0.3 e at most, in perchlorates, where our DFT code's match a calculation with all the electrons."}, "notes": ["A Bader charge is not an oxidation state: in a salt it's usually smaller, and in an alloy it also counts how the atoms share the space.", "Our own script averages the atoms' charges, and gives any maximum of the density on a bond between two like atoms of a non-metal or metalloid to those atoms.", "The values leave out spin–orbit coupling.", "The remaining notes are on the crystal's structure and ground state.", "Without spin–orbit coupling, the gap in r²SCAN of a compound of Pb, Bi or Po can be far wider than the real one, as it is in PbTe and Bi₂Te₃.", "With spin–orbit coupling a gap in r²SCAN is usually too narrow, so it needn't be nearer the real one than the gap without."], "structure": {"cell": {"a": 5.897, "c": 10.783}, "sites": [["Pb", "4a", 0, 0, 0.25], ["Pd", "4d", 0, 0.5, 0], ["F", "16l", 0.1686, 0.6686, 0.1301]], "relaxed_in": "r²SCAN", "starting_structure": "a calculated one from the Materials Project"}, "values": {"mean_charges_e": {"Pb": 1.67, "Pd": 1.15, "F": -0.7}, "mean_basin_volumes_Å3": {"Pb": 20.4, "Pd": 17.6, "F": 13.8}}, "ground_state": {"method": "r²SCAN", "program": "our DFT code", "energy_above_hull_meV_per_atom": 0, "magnetic_order": "none"}, "run_times": {"this_property": ["Our DFT code, r²SCAN single point with Bader charges (12 atoms, 200 k-points): 9 s on 4 vCPUs (AMD EPYC)."]}}